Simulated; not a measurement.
{"formula": "SrPt2GeSi", "space_group": "P4/nmm", "property": "band gap", "method": {"name": "HSE06, without phonons or spin–orbit coupling", "program": "dft", "known_error": "In our tests HSE06 closed several narrow gaps, of up to 0.3 eV, and an optical one of 0.75 eV. A zero can also be false where the real crystal has a lower symmetry."}, "structure": {"origin_choice": 2, "cell": {"a": 4.374, "c": 9.911}, "sites": [["Sr", "2c", 0.25, 0.25, 0.2526], ["Pt", "2a", 0.75, 0.25, 0], ["Pt", "2c", 0.25, 0.25, 0.6349], ["Ge", "2b", 0.75, 0.25, 0.5], ["Si", "2c", 0.25, 0.25, 0.8801]], "relaxed_in": "r²SCAN", "starting_structure": "a calculated one from the Open Quantum Materials Database"}, "values": {"band_gap_eV": 0.0, "band_gap_with_spin_orbit_eV": null}, "ground_state": {"method": "r²SCAN", "program": "dft", "energy_above_hull_meV_per_atom": 11, "band_gap_eV": 0.0, "band_gap_with_spin_orbit_eV": 0.0, "magnetic_order": "none"}, "notes_on_the_results": {"notes": ["HSE06 with spin–orbit coupling wasn't run, since so plain a metal would have no gap with it either."]}, "run_times": {"this_property": ["HSE06 single point with band energies (10 atoms, 72 k-points, bands at 5 k-points): 28 s on 16 vCPUs (AMD EPYC)."]}}